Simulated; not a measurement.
{"property": "adsorption energy", "adsorbate": "SiH3(NMe2)", "adsorbate_name": "(dimethylamino)silane", "adsorbate_formula": "C2H9NSi", "surface": "TiN(111), with a full layer of F in the places of the next N", "series": ["Adsorption of SiH3(NMe2) on TiN(111), changing how the surface is ended"], "definition": "The energy of the slab with one adsorbate, less those of the relaxed clean slab and the free adsorbate, so that a negative one means binding. It has no zero-point, thermal or spin–orbit term.", "method": "Plane-wave PAW DFT, with a dipole correction and Gaussian smearing of 0.2 eV, extrapolated to none. r²SCAN+rVV10 relaxed the slabs at a cutoff of 570 eV with a shifted 2×2 mesh, and their energies are single points with a shifted 3×3 mesh. rev-vdW-DF2 and vdW-DF2 each relaxed the lowest structure and its references again, with no search of its own (so a looser form may be lower in it) and with the slab scaled to its own lattice, at 510 eV (570 for vdW-DF2). The free adsorbate is in a box, at Γ with 0.01 eV of smearing, relaxed from a conformer that the learned potential OrbMol chose. The DFT code's cutoffs are the middle of a smooth edge, and its single points have its search for lower electronic states. The slab's runs have no spin.", "slab": "The slab was cut from the bulk crystal, with 7 atomic layers, of which 4 are Ti. The lowest 3 are held at the bulk's places. A held layer of O covers its back. Its cell has 48 Ti, 36 N, 12 F and 12 O, and one adsorbate on one side, which is 1.08 per nm².", "search": "The learned potential PET-MAD with D3 and another learned potential proposed poses from 240 starts and 48 further moves. DFT took a few steps in 10 trials, and went on to relax 4. The search was for the whole molecule, and didn't look for its reactions, whose products may lie much lower. Starts were put in contact, so a barrier may lie between the gas and a structure here.", "known_errors": "This sort of face wasn't checked against measurements. On others r²SCAN+rVV10 mostly bound small adsorbates too strongly, with mean errors of 23% for atoms, radicals and CO on bare metals, 31% for other molecules there and 41% on bare conducting compounds. Against the RPA on its own structures, on Cu, Ru, Mo and TiN, r²SCAN+rVV10 bound molecules more strongly by 0.42 eV on average (44%, in 38 cases), and atoms and radicals by 0.45 eV (12%, in 17). rev-vdW-DF2 did so by 21% and 13%. In 70 random cases, two searches that were at least as thorough as this one differed by over 0.05 eV in five (by up to 1.2 eV, or about 50%), and in a sixth only one of them found a minimum with the molecule whole. So a lower structure is missed in a few per cent or more. In 25 cases, 1.3 to 2 times the area moved the energy by 0.02 eV on average (1%), and 0.19 at most. On ten metallic faces two more held layers moved CO's and O's energies by 0.06 eV on average (2%), and by 0.13 at most.", "notes": ["The full, ordered layer is an idealised ending."], "adsorption_energy_eV": {"r²SCAN+rVV10": -0.44, "rev-vdW-DF2": -0.37, "vdW-DF2": -0.42}, "agreement": "The 3 functionals agree on the sign. They span 0.07 eV, or 16% of r²SCAN+rVV10's value.", "in_r²SCAN+rVV10": {"geometry": {"about": "A bond here is a distance within 0.4 Å of the sum of two covalent radii, or 0.3 Å with H.", "binding": "No atom of it is within bonding distance of the surface, and it has no ordinary hydrogen bond.", "pair_that_comes_nearest_to_a_bond_ang": {"adsorbate N to surface Ti": 3.8}, "height_of_its_lowest_N_over_the_outermost_F_ang": 2.57, "largest_move_in_the_slab_but_for_H_ang": {"F": 0.03}, "shortest_distance_to_its_periodic_images_ang": 6.25}, "parts_of_the_energy_eV": {"straining_the_slab": 0.01, "straining_the_adsorbate": 0.01, "between_its_periodic_images_without_the_slab": 0.0, "joining_the_two_in_those_shapes": -0.46}, "rVV10's_term_within_the_whole_eV": -0.33, "bader_charges_e": {"net_on_the_adsorbate's_atoms": 0.04}, "dipole_of_the_free_adsorbate_debye": 1.03, "work_function_clean_and_covered_eV": [4.33, 4.21], "d_band_centre_of_the_clean_site_from_the_fermi_level_eV": {"Ti": 0.66}, "structure": {"about": "In Å, from the slab's nearest atom, with z along the outward normal.", "cell_ang": [[10.347, 0.0, 0.0], [-5.174, 8.961, 0.0], [0.0, 0.0, 30.0]], "adsorbate": ["Si 1.73 2.96 3.07", "H 1.00 4.12 2.51", "H 3.10 2.86 2.51", "H 1.87 3.18 4.54", "C 1.51 0.24 2.90", "N 0.87 1.53 2.65", "C -0.56 1.49 2.89", "H 1.04 -0.53 2.28", "H 1.43 -0.08 3.95", "H 2.57 0.29 2.64", "H -1.03 0.72 2.27", "H -0.81 1.27 3.94", "H -1.01 2.45 2.63"], "nearest_atoms_of_the_slab": ["F 0.00 0.00 0.00", "F -2.57 1.52 0.13", "F -0.03 3.02 0.08", "F 2.61 -1.47 0.13", "F 2.64 1.48 0.08", "F 2.61 4.52 0.13", "F 5.19 3.00 0.00", "F 0.01 5.99 0.01", "F -0.01 -2.96 0.09", "F -2.56 -1.49 0.09", "Ti -1.78 0.03 -1.17", "Ti 0.92 -1.53 -1.17", "F -2.56 4.48 0.09", "F 5.16 0.02 0.09", "Ti 3.39 3.02 -1.17", "Ti 0.92 4.45 -1.17", "Ti 0.90 1.55 -1.15"]}}, "as_the_other_functionals_relaxed_it": {"rev-vdW-DF2": {"lattice_longer_by_percent": 0.1, "distance_from_its_N_to_Ti_ang": 3.96}, "vdW-DF2": {"lattice_longer_by_percent": 2.5, "distance_from_its_N_to_Ti_ang": 3.96}}, "orbital_levels_from_the_vacuum_eV": {"about": "An empty level within 1.2 eV of the vacuum is left out.", "r²SCAN+rVV10": {"free_adsorbate": {"highest_filled": -5.36}}}, "runs_below": "They are those on the slab with its adsorbate, and any that ran out of memory. The references' had like inputs, and are left out with their warnings. The first steps were stopped after six on purpose, which the DFT code can call a failure.", "run_times": ["relaxations with a learned potential, and not DFT (121 atoms): 14 s on one shared H100.", "search for poses with the learned potential PET-MAD-S 1.6.0 and D3 (121 atoms): 774 s on 16 vCPUs (Intel Xeon).", "r²SCAN+rVV10 first steps from several poses in the DFT code, 3 runs (121 atoms): 411 to 803 s each on 8 vCPUs (AMD EPYC).", "r²SCAN+rVV10 relaxation, 4 runs (121 atoms): 132 to 646 s each on 8 vCPUs (AMD EPYC).", "run in the DFT code that needed more memory, 2 runs: 920 to 1,023 s each on 8 vCPUs (AMD EPYC, Intel Xeon).", "r²SCAN+rVV10 single point (121 atoms): 413 s on 16 vCPUs (AMD EPYC).", "r²SCAN+rVV10 single point (121 atoms): 1,424 s on 8 vCPUs (Intel Xeon).", "rev-vdW-DF2 relaxation (121 atoms): 420 s on 8 vCPUs (Intel Xeon).", "rev-vdW-DF2 single point (121 atoms): 363 s on 8 vCPUs (Intel Xeon).", "vdW-DF2 relaxation (121 atoms): 752 s on 8 vCPUs (Intel Xeon).", "vdW-DF2 single point (121 atoms): 304 s on 8 vCPUs (Intel Xeon)."]}